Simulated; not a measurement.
{"formula": "CuGa5Te8", "space_group": "C2", "property": "dielectric response", "method": {"name": "r²SCAN perturbation theory for the field, and r²SCAN+rVV10 finite displacements for the vibrations, at 0 K", "program": "dft", "known_error": "In our tests against measurements, in r²SCAN, electronic permittivities over 5, in transition metals' compounds, were typically 16% too high (12 crystals), and static ones under 20 in those compounds were 13% off (10, mostly measured at room temperature)."}, "notes": ["In our tests on crystals that have gaps under 1.5 eV and no Pb or Bi, the electronic permittivity was up to 40% off.", "Our six compounds of Cu had electronic permittivities 15 to 38% too high.", "The indices and the reflectance, at normal incidence, hold well below the gap and above the vibrations, and the polarisability is by Clausius and Mossotti's relation. A single permittivity is a mean over directions, and the single index and the reflectance follow from the mean electronic permittivity. The principal indices are listed lowest first, and the birefringence is their spread.", "Tensors have x along a and y in the plane of a and b, and a Born tensor is that of the atom at its site's listed position, with a row for each direction of the field. An element's sites are numbered in the structure's order.", "The listed frequencies are harmonic, at Γ and transverse, with each degenerate set given once. Stability away from Γ wasn't calculated.", "The static permittivity is for a cell that keeps its shape, so it leaves out any part from a piezoelectric strain.", "The remaining notes are on the crystal's structure and ground state.", "The ground state's two gaps alone don't show whether spin–orbit coupling has inverted the bands.", "r²SCAN+rVV10 puts Cu's and Ag's filled d levels too high, so such a compound's gap is typically 0.6 to 1.1 eV too narrow, and can close.", "With spin–orbit coupling a gap in r²SCAN+rVV10 is usually too narrow, unless the bands are inverted, so it needn't be nearer the real one than the gap without."], "caution": "Some of these results are doubtful; see the notes after them.", "values": {"static_permittivity": 13.1, "electronic_permittivity": 10.5, "ionic_permittivity": 2.57, "refractive_index": 3.25, "principal_refractive_indices": [3.221, 3.243, 3.275], "birefringence": 0.054, "reflectance_below_the_gap": 0.28, "electronic_polarisability_Å3_per_formula_unit": 75.6, "static_permittivity_tensor": [[13.1, 0, 0], [0, 13.5, 0], [0, 0, 12.7]], "electronic_permittivity_tensor": [[10.7, 0, 0], [0, 10.5, 0], [0, 0, 10.4]], "born_charges_e": [{"site": "Cu", "mean": 0.63, "tensor": [[0.59, 0, 0.22], [0, 0.69, 0], [-0.19, 0, 0.62]]}, {"site": "Ga1", "mean": 2.57, "tensor": [[2.49, 0, 0.53], [0, 2.58, 0], [-0.45, 0, 2.64]]}, {"site": "Ga2", "mean": 2.54, "tensor": [[2.64, 0, 0.56], [0, 2.52, 0], [-0.63, 0, 2.46]]}, {"site": "Ga3", "mean": 2.5, "tensor": [[2.61, 0, -0.58], [0, 2.24, 0], [0.55, 0, 2.66]]}, {"site": "Ga4", "mean": 2.54, "tensor": [[2.37, -0.13, -0.19], [-0.04, 2.9, -0.18], [0.16, 0.12, 2.37]]}, {"site": "Te1", "mean": -1.79, "tensor": [[-1.12, 0.77, 0.05], [0.59, -1.87, 0.16], [-0.02, 0.08, -2.38]]}, {"site": "Te2", "mean": -1.54, "tensor": [[-1.4, 0.36, -0.46], [0.41, -1.59, 0.16], [-0.19, 0.45, -1.62]]}, {"site": "Te3", "mean": -1.55, "tensor": [[-1.74, -0.68, 0.01], [-0.4, -1.63, 0.29], [0.32, 0.28, -1.28]]}, {"site": "Te4", "mean": -1.79, "tensor": [[-2.26, -0.1, 0.23], [-0.02, -1.82, -0.73], [0.09, -0.86, -1.28]]}], "infrared_active_frequencies_cm-1": [33, 42, 44, 51, 51, 57, 61, 62, 72, 75, 78, 78, 84, 97, 100, 107, 124, 133, 135, 141, 143, 157, 162, 167, 172, 172, 173, 176, 191, 193, 198, 202, 206, 213, 214, 221, 224, 225, 227], "permittivity_that_each_adds": [0.02, 0.05, 0.01, 0.0, 0.05, 0.01, 0.03, 0.02, 0.03, 0.0, 0.0, 0.04, 0.0, 0.15, 0.02, 0.0, 0.0, 0.0, 0.01, 0.0, 0.0, 0.04, 0.03, 0.22, 0.39, 0.09, 0.01, 0.34, 0.18, 0.01, 0.02, 0.01, 0.22, 0.07, 0.02, 0.18, 0.02, 0.13, 0.14], "other_optical_frequencies_cm-1": [], "highest_polar_longitudinal_frequency_cm-1": 234}, "structure": {"cell": {"a": 8.399, "b": 11.806, "c": 8.395, "beta": 89.92}, "sites": [["Cu", "2a", 0, 0, 0], ["Ga", "2a", 0, 0.4889, 0], ["Ga", "2b", 0, 0.0103, 0.5], ["Ga", "2b", 0, 0.4992, 0.5], ["Ga", "4c", 0.2368, 0.2496, 0.7531], ["Te", "4c", 0.0123, 0.6337, 0.7523], ["Te", "4c", 0.0224, 0.1303, 0.2427], ["Te", "4c", 0.2417, 0.8684, 0.9858], ["Te", "4c", 0.2468, 0.8667, 0.5192]], "relaxed_in": "r²SCAN+rVV10", "starting_structure": "a guess, made by putting other elements into another crystal's structure, and relaxing or resizing it with learned potentials"}, "ground_state": {"method": "r²SCAN+rVV10", "program": "dft", "energy_above_hull_meV_per_atom": 0, "magnetic_order": "none"}, "notes_on_the_results": {"notes": ["The least direct gap is only 0.39 eV in r²SCAN+rVV10, whose gaps are usually too narrow, so the electronic permittivity and the figures that grow with it may be too large. In our tests r²SCAN's ε∞ was 7% above measurement in GaAs, but 29% in Cu₂O, whose band edge has d states.", "Of the 2.57 that the ions add to the mean permittivity, 0.39 comes from the vibration at 172 cm⁻¹ (kinetic energy 37% Te, 34% Ga and 29% Cu), 0.34 from that at 176 cm⁻¹ (69% Ga and 31% Te) and 0.22 from that at 167 cm⁻¹ (64% Ga and 35% Te). The lowest vibration that adds 0.1 or more is at 97 cm⁻¹ (74% Te and 26% Ga), and adds 0.15. The polar vibrations' mean frequency, weighted by what each adds and taken over inverse squares, is 141 cm⁻¹. That leaves out those under 51 cm⁻¹, which together add only 0.09.", "The lowest optical vibration's kinetic energy is 68% Te and 27% Ga, and the highest one's 76% Ga and 24% Te.", "Spin–orbit coupling may invert the bands, and these values, which leave it out, could then be far off.", "The remaining notes are on the crystal's structure and ground state.", "An estimate puts this formula's other structure higher. It rests on a stored DFT result in the DFT code's r²SCAN, shifted by a fit to the scale of the DFT code's r²SCAN+rVV10. Only the shift depends on a structure that a learned potential relaxed."]}, "run_times": {"this_property": ["r²SCAN+rVV10 finite-difference Γ-point phonons with their ground state (14 atoms, 5×5×5 k-mesh): 17 min on 16 vCPUs (Intel Xeon).", "r²SCAN DFPT permittivity and Born charges with their ground state (14 atoms, 5×5×5 k-mesh, further k-points of its own for the field's response): 10 min on 16 vCPUs (Intel Xeon).", "Together these used 7.3 vCPU-hours."]}}